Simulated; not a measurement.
{"material": "amorphous Si₉₀B₁₀ oxide", "family": "silicate glasses and oxynitrides", "design": {"base": "Si", "second": "B", "second_percent": 10, "third": null, "third_percent": 0, "fourth": null, "fourth_percent": 0, "nitrogen": 0}, "nominal_atomic_percent": {"B": 3.39, "O": 66.1, "Si": 30.51}, "method": "One cell of this glass, which learned potentials quenched from the melt and DFT then relaxed. One cell's values scatter about the glass's. Springs kept the hot anions from pairing. So fast a quench leaves more disorder than a real glass has, and the composition may really crystallise or unmix. VASP then calculated the cells in r²SCAN+rVV10 at one k-point, without spin. A cell counts as relaxed if no force is over 0.15 eV/Å. A learned potential proposes how the ions follow a strain or a field, and directions in which it slides are pinned. That can leave one cell's modulus a fifth too high. The moduli are Voigt's averages, an upper bound. Neighbours are counted within 1.32 times the cation's usual distance to its three nearest anions, and their means are over the cations. The mean bond length averages each kind of bond's median. The formation energy is from the elements' crystals and molecules, whose runs had their own cutoff and k-meshes, with no correction. The electrons' responses are plain r²SCAN's. The spectrum is of independent electrons on a finer mesh, with the empty bands raised by HSE06's shift. Tauc's line is fitted where α is 30,000 to 200,000 per cm, and no gap is given where it ends well below the cells' lowest transitions. The index is at 633 nm, from ε∞ in a finite field, with that spectrum's dispersion.", "check_against_measurements": {"summary": "Against measurements on dense films and bulk glasses of oxides and oxynitrides, this method's mean error, and its root-mean-square error in a change, were: density 1% low and 5% (45 cases); Young's modulus 18% low and 21% (29 cases); index 1% high and 3% (34 cases); dielectric constant κ 3% low and 37% (76 cases); Tauc gap 13% low and 23% (31 cases, and 1 with no value). Over amorphous materials of all sorts, they were 1% high and 2% for 50 bond lengths, and 1% high and 13% for 53 coordination numbers. No formation energy or thermal conductivity was compared.", "properties": {"density": {"bar": "met", "least_change_taken_as_resolved": "12%"}, "Young's modulus": {"bar": "missed, with an error in a change of 21% (23% among films), against a bar of 11% and 64% for predicting no change", "least_change_taken_as_resolved": "26%"}, "refractive index": {"bar": "missed, with an error in a change of 4.1% among films, against a bar of 3.5% and 19% for predicting no change", "least_change_taken_as_resolved": "7%"}, "dielectric constant κ": {"bar": "missed, with an error in a change of 37% (45% among films), against a bar of 15% and 90% for predicting no change", "least_change_taken_as_resolved": "57%"}, "Tauc gap": {"bar": "missed, with an error in a change of 23%, against a bar of 9% and 39% for predicting no change", "least_change_taken_as_resolved": "26%"}, "mean bond length": {"bar": "missed, with an error in a change of 2.7% among films, against a bar of 2% and 22% for predicting no change", "least_change_taken_as_resolved": "4%"}, "mean coordination number": {"bar": "missed, with an error in a change of 13% (15% among films), against a bar of 10% and 69% for predicting no change", "least_change_taken_as_resolved": "17%"}}}, "atoms_in_the_cell": {"B": 4, "O": 66, "Si": 30}, "density_g_per_cm3": 2.2, "youngs_modulus_gpa": 64.247, "mean_coordination": 3.882, "mean_bond_length_angstrom": 1.598, "formation_energy_ev_per_atom": -2.907, "static_dielectric_constant": 3.7, "refractive_index": 1.464, "tauc_gap_ev": 8.339, "bulk_modulus_gpa": 40.13, "shear_modulus_gpa": 26.05, "electronic_dielectric_constant": 2.121, "hse06_gap_between_levels_at_gamma_ev": 7.347, "failures": [], "structure_from_the_learned_potential": {"cubic_cell_side_angstrom": 11.353, "positions_angstrom": {"B": [[3.876, 2.528, 5.423], [2.911, 5.744, 1.295], [7.931, 6.605, 6.523], [5.44, 8.121, 9.777]], "O": [[1.967, 9.039, 0.089], [7.9, 1.853, 10.105], [10.179, 0.653, 10.648], [3.989, 10.123, 1.237], [2.902, 4.641, 2.122], [1.521, 2.95, 9.199], [0.415, 8.89, 2.363], [6.177, 4.891, 8.918], [4.548, 0.096, 7.651], [6.348, 11.169, 9.419], [8.41, 6.03, 9.569], [0.552, 9.573, 4.913], [9.614, 9.096, 3.928], [9.718, 9.872, 9.089], [2.013, 0.275, 0.331], [3.637, 4.527, 9.546], [2.796, 2.769, 0.109], [7.144, 9.351, 4.538], [5.635, 5.662, 2.663], [6.269, 8.661, 10.729], [3.493, 3.491, 4.547], [5.299, 4.637, 0.148], [8.517, 0.469, 7.903], [8.886, 9.588, 6.51], [10.825, 9.736, 0.138], [7.106, 8.988, 1.873], [8.188, 5.285, 6.948], [10.771, 2.536, 4.04], [1.106, 8.788, 7.362], [0.206, 5.05, 10.068], [1.119, 1.958, 2.092], [1.347, 6.106, 6.663], [3.979, 1.212, 5.042], [2.303, 5.717, 0.09], [3.062, 10.58, 3.705], [7.103, 7.157, 7.506], [7.065, 6.33, 0.544], [4.169, 2.774, 6.731], [10.184, 2.963, 9.588], [8.426, 7.23, 5.436], [8.254, 10.398, 11.294], [10.63, 6.748, 7.547], [3.503, 6.091, 4.166], [9.45, 5.339, 0.461], [0.212, 7.207, 0.261], [2.267, 10.848, 6.311], [10.996, 10.96, 7.045], [1.47, 7.107, 9.239], [1.163, 4.566, 3.946], [3.998, 2.013, 9.239], [9.993, 4.54, 2.768], [3.556, 6.895, 1.681], [9.481, 2.719, 0.786], [3.705, 1.23, 2.091], [8.777, 7.974, 11.344], [7.5, 4.079, 1.758], [5.113, 8.168, 3.43], [11.206, 4.089, 7.566], [5.602, 10.799, 3.085], [10.949, 11.318, 3.148], [6.346, 1.979, 7.961], [1.45, 1.155, 4.576], [4.906, 6.87, 9.928], [3.726, 10.571, 10.02], [10.467, 5.012, 5.294], [5.081, 8.908, 8.708]], "Si": [[0.362, 1.378, 3.418], [9.414, 2.06, 10.655], [6.252, 9.314, 3.205], [8.488, 6.41, 11.127], [4.108, 11.064, 2.545], [0.518, 8.717, 0.749], [4.748, 1.721, 7.836], [2.977, 3.078, 9.883], [4.475, 6.754, 3.03], [1.07, 6.292, 10.587], [7.534, 8.998, 0.319], [2.407, 1.616, 1.157], [7.301, 1.015, 8.849], [2.758, 4.687, 3.757], [7.416, 5.746, 8.343], [0.854, 10.063, 6.424], [10.947, 4.154, 4.009], [2.708, 0.22, 4.935], [9.517, 10.569, 7.632], [2.929, 10.325, 0.028], [9.731, 10.464, 10.612], [9.113, 4.134, 1.483], [0.126, 3.758, 9.114], [0.859, 7.263, 7.748], [8.546, 8.832, 5.123], [6.336, 5.121, 1.317], [4.928, 10.514, 8.935], [11.166, 5.425, 6.682], [5.002, 5.255, 10.001], [11.055, 9.733, 3.554]]}}, "structure_relaxed_by_dft": {"cubic_cell_side_angstrom": 11.359, "positions_angstrom": {"B": [[3.872, 2.537, 5.431], [2.915, 5.743, 1.294], [7.94, 6.613, 6.532], [5.434, 8.125, 9.786]], "O": [[1.965, 9.044, 0.085], [7.907, 1.852, 10.115], [10.183, 0.643, 10.652], [3.994, 10.137, 1.233], [2.918, 4.639, 2.126], [1.521, 2.938, 9.203], [0.424, 8.895, 2.368], [6.19, 4.894, 8.943], [4.545, 0.101, 7.657], [6.356, 11.171, 9.415], [8.439, 6.038, 9.565], [0.549, 9.593, 4.922], [9.621, 9.103, 3.929], [9.725, 9.867, 9.091], [2.023, 0.276, 0.324], [3.633, 4.529, 9.548], [2.788, 2.779, 0.112], [7.147, 9.356, 4.54], [5.641, 5.696, 2.651], [6.263, 8.661, 10.741], [3.482, 3.498, 4.559], [5.278, 4.641, 0.157], [8.529, 0.468, 7.915], [8.904, 9.601, 6.507], [10.829, 9.729, 0.141], [7.103, 8.994, 1.874], [8.198, 5.285, 6.96], [10.779, 2.541, 4.045], [1.092, 8.796, 7.369], [0.213, 5.046, 10.067], [1.112, 1.959, 2.085], [1.355, 6.109, 6.67], [3.978, 1.218, 5.042], [2.305, 5.71, 0.088], [3.061, 10.586, 3.7], [7.109, 7.164, 7.525], [7.066, 6.316, 0.509], [4.164, 2.771, 6.747], [10.193, 2.955, 9.599], [8.44, 7.242, 5.448], [8.258, 10.397, 11.295], [10.639, 6.749, 7.559], [3.503, 6.101, 4.164], [9.459, 5.333, 0.454], [0.217, 7.201, 0.27], [2.276, 10.859, 6.316], [11.01, 10.98, 7.057], [1.468, 7.111, 9.248], [1.162, 4.572, 3.938], [4.006, 2.013, 9.26], [10.0, 4.545, 2.767], [3.547, 6.904, 1.68], [9.489, 2.716, 0.791], [3.701, 1.236, 2.092], [8.778, 7.974, 11.359], [7.502, 4.088, 1.755], [5.101, 8.194, 3.427], [11.215, 4.089, 7.57], [5.606, 10.818, 3.085], [10.954, 11.325, 3.143], [6.35, 1.983, 7.971], [1.45, 1.147, 4.57], [4.897, 6.873, 9.939], [3.735, 10.564, 10.023], [10.479, 5.022, 5.298], [5.091, 8.911, 8.707]], "Si": [[0.358, 1.382, 3.417], [9.422, 2.053, 10.667], [6.253, 9.33, 3.208], [8.502, 6.409, 11.126], [4.112, 11.076, 2.543], [0.522, 8.716, 0.753], [4.75, 1.725, 7.851], [2.976, 3.079, 9.891], [4.471, 6.776, 3.03], [1.073, 6.289, 10.595], [7.53, 8.999, 0.319], [2.404, 1.619, 1.157], [7.309, 1.017, 8.855], [2.759, 4.692, 3.76], [7.425, 5.749, 8.355], [0.86, 10.079, 6.433], [10.953, 4.162, 4.01], [2.713, 0.221, 4.935], [9.53, 10.576, 7.636], [2.932, 10.327, 0.023], [9.738, 10.457, 10.616], [9.117, 4.134, 1.484], [0.126, 3.75, 9.118], [0.863, 7.268, 7.755], [8.552, 8.841, 5.124], [6.334, 5.126, 1.312], [4.934, 10.516, 8.933], [11.177, 5.428, 6.689], [4.997, 5.259, 10.009], [11.063, 9.74, 3.556]]}}, "run_times": ["melt and quench on the learned potential PET-MAD-S 1.6 (with VASP's single points, to correct its pressure), 6 runs (98 to 103 atoms): 2,833 to 8,096 s each on 4 vCPUs (AMD EPYC, Intel Xeon).", "r²SCAN+rVV10 relaxation in VASP, 6 runs (98 to 103 atoms): 263 to 503 s each on 16 vCPUs (AMD EPYC, Intel Xeon).", "r²SCAN response to a field in VASP, 4 runs (98 to 100 atoms): 1,167 to 2,490 s each on 16 vCPUs (AMD EPYC).", "r²SCAN response to a field in VASP (again, by damped steps, as the Born charges had missed their sum rule), 3 runs (100 atoms): 1,241 to 2,400 s each on 16 vCPUs (AMD EPYC, Intel Xeon).", "r²SCAN+rVV10 force constants in VASP, 4 runs (98 to 100 atoms): 507 to 675 s each on 16 vCPUs (AMD EPYC).", "r²SCAN+rVV10 elastic constants in VASP, 6 runs (98 to 103 atoms): 654 to 1,532 s each on 16 vCPUs (AMD EPYC).", "HSE06 levels in VASP, 4 runs (98 to 100 atoms): 120 to 163 s each on 16 vCPUs (AMD EPYC, Intel Xeon).", "r²SCAN optical spectrum in VASP, 4 runs (98 to 100 atoms): 346 to 605 s each on 16 vCPUs (AMD EPYC, Intel Xeon)."]}